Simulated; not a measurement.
{"formula": "LaCoZn", "space_group": "C2/m", "property": "magnetic ordering temperature, exchange couplings and magnons", "method": {"name": "r²SCAN linear response, with a classical Monte Carlo", "program": "The DFT code and UppASD 6.0.2"}, "notes": ["These values belong to the calculated collinear order, which may well not be the real one, and another order would have others.", "The spins are turned slightly, with all the electrons free to relax, and the energy is mapped on E = −Σ J e·e over pairs of unit vectors, so a positive J favours parallel spins.", "The Curie–Weiss temperature is much rougher than an ordering temperature, and can have the wrong sign where couplings compete.", "A coupling's neighbours are the number of such pairs that an atom of its first site has, on average.", "The remaining notes are on the crystal's structure and ground state.", "r²SCAN puts the magnetic metals Cr, Fe and Co too low in energy beside many of their compounds, so one that has been made can seem unstable, most of all where that element is among its competing phases.", "r²SCAN can give a metal moments that are too large, or that the real one lacks, and can choose the wrong order."], "caution": "Some of these results are doubtful; see the notes after them.", "values": {"neel_temperature_K": 420, "mean_field_temperature_K": 882, "curie_weiss_temperature_K": 753, "model_keeps_the_order": true, "magnon_bandwidth_meV": 926, "fastest_magnon_speed_km_per_s": 56, "slowest_magnon_speed_km_per_s": 27, "mean_spins_with_what_they_induce_μB": {"Co": 0.87}, "chief_couplings": [{"pair": "Co–Co", "distance_Å": 2.33, "neighbours": 2, "spins": "parallel", "J_meV": 90.5}, {"pair": "Co–Co", "distance_Å": 4.14, "neighbours": 2, "spins": "parallel", "J_meV": 7.8}, {"pair": "Co–Co", "distance_Å": 5.13, "neighbours": 2, "spins": "opposed", "J_meV": -2.0}, {"pair": "Co–Co", "distance_Å": 6.3, "neighbours": 2, "spins": "parallel", "J_meV": 3.6}, {"pair": "Co–Co", "distance_Å": 7.2, "neighbours": 4, "spins": "opposed", "J_meV": -1.5}]}, "structure": {"cell": {"a": 12.067, "b": 4.14, "c": 5.135, "beta": 104.19}, "sites": [["La", "4i", 0.115, 0, 0.314], ["Co", "4i", 0.2154, 0, 0.9116], ["Zn", "4i", 0.4066, 0, 0.2197]], "relaxed_in": "r²SCAN", "starting_structure": "a calculated one from the Open Quantum Materials Database"}, "ground_state": {"method": "r²SCAN", "program": "dft", "energy_above_hull_meV_per_atom": 61, "magnetic_order": "antiferromagnetic"}, "notes_on_the_results": {"notes": ["In this calculation it is a metal. The moment on La (0.10 μB) counts as induced, and not as a spin. Induced moments are by Hirshfeld's partitioning.", "All of one atom's couplings add up to: Co +228 meV. In such a sum each counts as positive where it favours this order. The model fades them out between 12 and 24 Å, and each sum is of the faded ones, though the chief couplings are given whole. In the model, parallel spins lie 17 meV per spin above this order, with the structure held.", "In the model this order is stable against every small turn, so no spiral, canting or other order lies lower.", "Moments this small change their size as they turn, which the model leaves out, so the temperatures may be wrong by a factor of two or more.", "The magnons are from linear spin-wave theory without anisotropy. The higher magnons would be broadened by the electrons' spin flips. The model holds these small moments at a fixed size, so its magnons may be far off.", "The response is on a k-mesh of 384 points, with a smearing of 0.1 eV.", "A metal's distant couplings converge slowly. In our test on 142 metals of up to 16 atoms, by the force theorem, a k-mesh 1.5 times as fine, with the couplings faded out by 36 Å, changed the mean-field temperature by a median 1%. It changed those stiffnesses and magnon speeds that we would give as values by a median 3%, and one in ten by over 14%, and it reversed the order's stability against small turns in 9 of the metals."]}, "run_times": {"this_property": ["r²SCAN single point (12 atoms, 80 k-points, spin-polarised, light settings): 19 s on 4 vCPUs (AMD EPYC).", "r²SCAN single point with exchange couplings (12 atoms, 384 k-points, spin-polarised): 4.2 min on 16 vCPUs (Intel Xeon).", "UppASD, classical Heisenberg Monte Carlo temperature scan with the model's ground state and spin waves (4 spins and 1,870 couplings per cell, supercells of some thousands of spins): 7.0 min on 2 vCPUs (AMD EPYC).", "Together these used 83 vCPU-minutes."]}}